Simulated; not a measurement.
{"formula": "LaV0.25Pd0.75O3", "space_group": "P2_1/c", "property": "random alloy", "of": {"alloy": "LaV1-xPdxO3", "x": 0.75}, "method": {"name": "r²SCAN+U (U = 1 eV on V) on a special quasirandom cell of 80 atoms, at 0 K and without the entropy of mixing; the gap is HSE06's without spin–orbit coupling, from that cell's highest filled level to its lowest empty one", "program": "The DFT code, and icet 4.0 for the arrangement", "known_error": "In our tests on seven magnetic oxides of Ti or V, HSE06's gap was 0.9 to 2.2 eV wider than the measured one."}, "notes": ["The gap is that of one small arrangement, whose outermost levels may lie on a few atoms, so it can differ in a larger cell.", "In our tests two codes' mixing energies differed by up to 1.3 meV per atom, which here would be 0.03 eV in the interaction parameter.", "HSE06 can hold up the moments of an open d shell, and open a false gap in a compound that is really a metal, or make a real gap far too wide.", "r²SCAN+U can choose the wrong magnetic order for an end member, or give one to a crystal that really has none.", "The cell holds only 4 V atoms, so it is a rough stand-in for a random alloy.", "The distances are means over each shared site's 4 nearest atoms in the structure that is given, and leave out any bond that the cell has formed since.", "V is spread evenly over 2 kinds of site, though real atoms may prefer one."], "caution": "Some of these results are doubtful; see the notes after them.", "structure": {"cell": {"a": 5.632, "b": 6.312, "c": 9.461, "beta": 126.73}, "sites": [["La", "4e", 0.2342, 0.0861, 0.7496], [{"V": 0.25, "Pd": 0.75}, "2a", 0, 0, 0], [{"V": 0.25, "Pd": 0.75}, "2d", 0.5, 0, 0.5], ["O", "4e", 0.1538, 0.1703, 0.4511], ["O", "4e", 0.2434, 0.6633, 0.4512], ["O", "4e", 0.3636, 0.0406, 0.252]], "relaxed_in": "r²SCAN+U", "starting_structure": "one between the relaxed LaVO3 and LaPdO3, both begun in the structure of LaVO3, which is a measured one from the Crystallography Open Database"}, "values": {"band_gap_eV": 1.38, "mixing_energy_meV_per_atom": -18.6, "interaction_parameter_eV_per_shared_site": -0.496, "formation_energy_eV_per_atom": -2.514, "net_spin_moment_μB_per_atom": null, "mean_sizes_of_spin_moments_in_atomic_spheres_μB": {"Pd": 0.14, "V": 0.52}, "density_g_per_cm3": 6.93, "volume_Å3_per_atom": 13.39, "volume_above_vegards_law_percent": 5.3, "mean_lengths_of_the_given_structures_bonds_Å": {"V–O": 1.89, "Pd–O": 2.05}}, "ground_state": {"method": "r²SCAN+U", "program": "dft", "energy_above_hull_meV_per_atom": 138}, "notes_on_the_results": {"notes": ["The cell didn't keep the structure that is given, since it was strained by 6%, so its values are those of a distorted form.", "Among measured and predicted phases the hull is of La2Pd2O5 (P4_2/m), LaVO4 (I4_1/amd) and La2Pd2O7 (Fd-3m), and lies 157 meV per atom below the end members in this structure, from which the mixing energy is taken.", "The cell's spins were started in the antiferromagnetic order that was found for LaVO3, with its ions' orbitals filled as in the end members. No other start was tried, so a lower state may exist, and a real alloy's spins may be disordered. The mixing energy is taken from each end member's own lowest state, which for LaPdO3 has no moments.", "The cell's net moment of 0.02 μB per atom doesn't count as a value, since it depends on how this one arrangement shares the atoms between the two directions of spin.", "The structure is the supercell's average, in LaVO3's symmetry, and the atoms lie up to 0.44 Å from its sites. A learned potential took the relaxation's first steps, and DFT finished it.", "The formation energy is relative to double hcp La, fcc Pd (ferromagnetic in r²SCAN, unlike the real metal; the moments lower that metal by about 10 meV per Pd atom), V's fitted energy and O₂'s fitted energy.", "The LaVO₄ on the hull lies 10 meV per atom below a measured form, which is in space group P2_1/c (COD 2300278)."]}, "run_times": {"this_property": ["r²SCAN+U single point, 10 runs (20 atoms): from 9 s (36 k-points, light settings) to 75 s (36 k-points, spin-polarised) on 4 vCPUs, summing to 5.2 min.", "r²SCAN+U single point, 17 runs (spin-polarised, light settings): from 11 s (20 atoms, 36 k-points) to 28 s (40 atoms, 16 k-points) on 16 vCPUs, summing to 5.8 min.", "r²SCAN+U search for the lowest filling of the orbitals, 3 runs (20 atoms, spin-polarised, light settings): from 95 s (12 k-points) to 5.2 min (18 k-points) on 4 vCPUs, summing to 8.9 min.", "r²SCAN+U relaxation, 4 runs (20 atoms, 36 k-points, spin-polarised): from 51 s (5 steps) to 4.1 min (14 steps) on 4 vCPUs (Intel Xeon), summing to 7.8 min.", "r²SCAN+U relaxation, 2 runs (20 atoms, 150 k-points, spin-polarised, 2 steps): 4 to 8 s each on one H100 GPU.", "r²SCAN+U single point with band energies (20 atoms, 150 k-points, bands at 144 k-points, spin-polarised): 49 s on 16 vCPUs (Intel Xeon).", "r²SCAN+U single point with band energies, 2 runs (20 atoms, 150 k-points, spin-polarised): 47 s (bands at 30 k-points) and 94 s (bands at 52 k-points) on 4 vCPUs.", "The learned potential PET-MAD, first guess at the structure, which DFT may not use (20 atoms): 10 s on 4 vCPUs (AMD EPYC).", "r²SCAN single point, 3 runs (20 atoms): from 16 s (96 k-points, light settings) to 26 s (36 k-points, spin-polarised) on 4 vCPUs (AMD EPYC), summing to 62 s.", "r²SCAN single point, 11 runs (spin-polarised): from 10 s (20 atoms, 96 k-points, light settings) to 42 s (20 atoms, 350 k-points) on 16 vCPUs (AMD EPYC), summing to 4.0 min.", "r²SCAN relaxation, 4 runs (20 atoms): from 11 s (60 k-points, 2 steps) to 74 s (150 k-points, spin-polarised, 6 steps) on 16 vCPUs (AMD EPYC), summing to 2.5 min.", "r²SCAN single point with band energies (20 atoms, 350 k-points, bands at 148 k-points): 14 s on 16 vCPUs (AMD EPYC).", "The learned potential PET-OMat, relaxations of the shaken end members, with the choice of their supercell (80 atoms): 62 s on 4 vCPUs (AMD EPYC).", "icet and the learned potential PET-OMat, search for a special quasirandom structure, and its relaxation to start DFT from (80 atoms): 2.4 min on 4 vCPUs (AMD EPYC).", "r²SCAN+U relaxation, unconverged (80 atoms, 48 k-points, spin-polarised, 7 steps): 25 min on 16 vCPUs (AMD EPYC).", "r²SCAN+U relaxation, 2 runs (80 atoms, 48 k-points, spin-polarised, 7 steps): 16 to 17 min each on 16 vCPUs (AMD EPYC).", "r²SCAN+U single point (80 atoms, 100 k-points, spin-polarised): 12 min on 16 vCPUs (AMD EPYC).", "r²SCAN+U single point with band energies, 2 runs (80 atoms, 100 k-points, spin-polarised): 16 min (bands at 74 k-points) and 22 min (bands at 108 k-points) on 16 vCPUs (AMD EPYC).", "HSE06 single point with band energies (80 atoms, 8 k-points, bands at 3 k-points, spin-polarised): 7.8 min on 32 vCPUs (AMD EPYC).", "Together these used 38 vCPU-hours and 13 s of an H100.", "Its runs, timed or not, include those on its pure end members."]}}